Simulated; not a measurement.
{"formula": "Cs2Se", "space_group": "Fdd2", "property": "spin–orbit splittings at the band edges", "method": {"name": "r²SCAN with spin–orbit coupling", "program": "dft", "known_error": "In our tests on 11 semiconductors with no atom heavier than tellurium, r²SCAN's split-off energies were typically 5% under the measured ones (in Carrier and Wei, arXiv:cond-mat/0403409), while its gaps are usually too narrow, and its spin splittings have had only one test against measurement (Sakano et al., arXiv:1205.3005)."}, "notes": ["The bands, and so the gap, were made self-consistent with spin–orbit coupling, with no atom moved.", "Coordinates of k are in the reciprocal axes of the conventional cell.", "The remaining notes are on the crystal's structure and ground state.", "A real form can lie above another if it is made at high pressure or temperature. DFT can also misrank two forms, as r²SCAN puts rutile above anatase, and hcp Co above bcc.", "The gap in r²SCAN+rVV10 is typically 20 to 30% too narrow, by our tests."], "caution": "The crystal's structure or ground state is in some doubt; see the notes after the results.", "values": {"r²SCAN_gap_without_the_coupling_eV": 2.42, "r²SCAN_gap_with_the_coupling_eV": 2.34, "valence_top_at": "near k = (0.75, 1, 0.06)", "conduction_bottom_at": "Γ", "valence_spin_splitting_meV": 150, "conduction_spin_splitting_meV": 0, "conduction_spin_splitting_coefficient_α_eV_Å": "under 0.05"}, "structure": {"cell": {"a": 10.823, "b": 18.83, "c": 5.422}, "sites": [["Cs", "16b", 0.0689, 0.1847, 0], ["Se", "8a", 0, 0, 0.2374]], "relaxed_in": "r²SCAN+rVV10", "starting_structure": "a calculated one from the Materials Project"}, "ground_state": {"method": "r²SCAN+rVV10", "program": "dft", "energy_above_hull_meV_per_atom": 78, "magnetic_order": "none"}, "notes_on_the_results": {"notes": ["Without the coupling, neither edge is a threefold level that lies clear of the other bands, so no split-off energy is given.", "Spins at the valence edge: the next level's spin isn't opposed to the edge's. The edge and the nearest level with an opposed spin lie 149 meV apart. The edge lies 0.159 Å⁻¹ from the zone-boundary point k = (1, 1, 0), where time reversal makes them meet, and 41 meV higher than the band there. At that point the level is fourfold, or nearly, so no one linear coefficient describes it. In the directions that were tried, a step of 0.004 Å⁻¹ parts the two levels nearest the gap as an α of up to 0.12 eV Å would, which doesn't count.", "Spins at the conduction edge: the band's two branches lie within 1 meV of each other. Near Γ they have no splitting that is linear in k, or one with a coefficient under 0.05 eV Å. The fit gives about 0.038, which is too small to be resolved here.", "The remaining notes are on the crystal's structure and ground state.", "The crystal lies 78 meV per atom above another structure of this formula, one from the Materials Project in space group Pnma."]}, "run_times": {"this_property": ["r²SCAN single point, 2 runs (6 atoms): 9 s (48 k-points) and 17 s (160 k-points) on 4 vCPUs (AMD EPYC).", "r²SCAN single point with band energies, 3 runs (6 atoms, 48 k-points): from 12 s (bands at 15 k-points) to 17 s (bands at 42 k-points) on 4 vCPUs (AMD EPYC), summing to 46 s.", "r²SCAN+SOC single point with band energies (6 atoms, 48 k-points, with a search for the band edges over many further k-points): 22 s on 16 vCPUs (AMD EPYC).", "Together these used 11 vCPU-minutes."]}}